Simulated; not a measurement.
{"material": "Cmcm CsCuO(110) on R-3m Bi₂GeTe₄(0001)", "family": "junctions of semiconductors and insulators", "design": {"substrate": "Bi2GeTe4", "film": "CsCuO", "fit": 1}, "method": "One abrupt interface between two stoichiometric slabs in vacuum, at 0 K, with the film strained to the substrate. Indices are on the axes of each space group's standard setting. Each crystal was relaxed beforehand in r²SCAN+rVV10 in VASP. The learned potential PET-MAD ranked its faces and endings, and with D3 chose the arrangement, and but for magnetic metals and some other magnets set the film's thinning and inner displacements and each slab's far face, which DFT holds as they are. r²SCAN+rVV10 in our DFT code (PAW, 480 eV, dipole correction) relaxed up to 6 Å on each side of the interface, and the same atoms of each slab alone, for up to three pairs of endings. The values are those of the pair with the highest work of separation less the cost of its two cuts, which is the potential's less what the bare slabs gain in DFT. Band edges are those of the unstrained bulk crystals in HSE06, plus any spin–orbit shift, lined up by the atoms' potentials in each slab's middle, and followed to the interface along any field there. The spin–orbit shifts of Bi₂GeTe₄ are HSE06's own, on that build. They're how far the whole zone's edges move, against the mean potential, when the coupling is turned on. The spin–orbit shifts of CsCuO are from r²SCAN in VASP.", "check_against_measurements": {"summary": "The valence offsets were compared with published measurements on 103 pairs, whatever face was measured, and the conduction offsets on 40, many of them derived from measured gaps. They were 0.91 and 0.93 eV off (root mean square). Half of the valence offsets were within 0.38 eV, but 19 missed by over 1 eV, and the worst by 3.9 eV. Sorted afterwards, those with a face that is said to be made neutral by a partly filled plane, or with a warning of a field, did no better than predicting no change, and those with a gap of over 6 eV were about 1.2 eV off. The work and the dipole are unchecked. About a fifth of the library was added after this comparison: most of its magnets, ordered alloys and semimetals, every crystal of over 24 atoms, and those with Pr, Nd or a noble gas.", "properties": {"valence offset": {"bar": "missed, with a mean error in a change of 0.92 eV, against a bar of 0.35 and 1.76 for predicting no change", "least_change_taken_as_resolved": "0.95 eV"}, "conduction offset": {"bar": "missed, with a mean error in a change of 0.70 eV, against a bar of 0.35 and 1.42 for predicting no change", "least_change_taken_as_resolved": "0.95 eV"}}}, "known_limit": "Our DFT code often warns that a k-mesh, which is shifted off Γ, lacks the crystal's symmetry. For 107 bulk crystals with that warning, the HSE06 gaps were within 0.1 eV of VASP's. Its effect on the slabs is untested.", "warnings": ["Nothing tests how far the two crystals would react in time, or whether this interface could be grown. Other faces, endings or oxygen contents can give very different values."], "caution": "Some of these results are doubtful; see the notes after them.", "substrate": {"formula": "Bi2GeTe4", "space_group": "R-3m", "lattice_lengths_A": [4.333, 4.333, 42.277], "face": "(0001)", "cells_in_the_ending": 1, "outer_planes_before_relaxing": "Te, Bi at 1.7 Å", "on_the_relaxed_bare_face": "each element's outermost atom lies at a depth of 0.0 Å for Te, 1.7 Å for Bi and 5.5 Å for Ge", "hse06_gap_eV": 0.11, "r2scan_rvv10_gap_without_spin_orbit_coupling_eV": 0.88, "spin_orbit_coupling_included": true, "bare_ionisation_energy_eV": 5.12, "bare_electron_affinity_eV": 5.01}, "film": {"formula": "CsCuO", "space_group": "Cmcm", "lattice_lengths_A": [6.007, 10.218, 4.916], "face": "(110)", "cells_in_the_ending": 1, "outer_planes_before_relaxing": "Cs, O at 1.0 Å, Cu₂ at 1.7 Å, O at 2.3 Å", "on_the_relaxed_bare_face": "each element's outermost atom lies at a depth of 0.0 Å for Cs, 1.0 Å for O and 1.6 Å for Cu", "note": "The lattice lengths are the unstrained crystal's, and the bare levels the strained film's.", "hse06_gap_eV": 2.18, "r2scan_rvv10_gap_without_spin_orbit_coupling_eV": 1.18, "spin_orbit_coupling_included": true, "bare_ionisation_energy_eV": 2.38, "bare_electron_affinity_eV": 0.2}, "fit": "4 cells of CsCuO(110) on 7 of Bi₂GeTe₄(0001), with [1-1-4] along [41-50], in 113.8 Å² and 218 atoms; the film is strained by +1.0% and −3.3% in the plane and +1.8% along its normal", "values": {"valence_offset_eV": null, "conduction_offset_eV": null, "work_of_separation_J_per_m2": 0.3, "shortest_distance_across_A": 3.82, "interface_dipole_eV": null, "alignment": null}, "standard_errors": {"valence_offset_eV": null, "conduction_offset_eV": null, "interface_dipole_eV": null}, "definitions": {"valence_offset_eV": "The film's valence edge less the substrate's.", "conduction_offset_eV": "The film's conduction edge less the substrate's.", "work_of_separation_J_per_m2": "The energy to part the interface into two relaxed slabs, with the film still strained.", "shortest_distance_across_A": "The shortest distance between an atom of the substrate and one of the film.", "interface_dipole_eV": "How far joining raises the film's levels against the substrate's, from where a common vacuum level puts them.", "standard_errors": "Rough allowances for tied endings, a field in a slab, charge in r²SCAN's bands or a semimetal's gap on the k-mesh. They aren't statistical, and leave out the method's own error."}, "search": ["the learned potential PET-MAD, with D3's dispersion, relaxed 32 placings, and has a work of separation of 0.44 J/m² for this one", "Bi₂GeTe₄ ends, before relaxing and in one cell of its face, in Te, Bi at 1.7 Å", "CsCuO ends, before relaxing and in one cell of its face, in Cs, O at 1.0 Å, Cu₂ at 1.7 Å, O at 2.3 Å"], "other_endings": [], "bonding": "shortest distance across 3.82 Å (Cs–Te, the film's atom first); contacts within 1.17 times their covalent radii and 0.7 Å of both atoms' shortest: Cs–Te 8.8 per nm² at 3.82–4.28 Å", "structure": {"cell_A": [[-2.166, 11.256, 0.0], [-8.665, -7.504, 0.0], [0.0, 0.0, 67.2]], "symbols": "Te Bi Te Ge Te Bi Te Te Bi Te Ge Te Bi Te Te Bi Te Ge Te Bi Te Te Bi Te Ge Te Bi Te Te Bi Te Ge Te Bi Te Te Bi Te Ge Te Bi Te Te Bi Te Ge Te Bi Te Te Bi Te Ge Te Bi Te Te Bi Te Ge Te Bi Te Te Bi Te Ge Te Bi Te Te Bi Te Ge Te Bi Te Te Bi Te Ge Te Bi Te Te Bi Te Ge Te Bi Te Te Bi Te Ge Te Bi Te Cs O Cu Cu O Cs Cs O Cu Cu O Cs Cs O Cu Cu O Cs Cs O Cu Cu O Cs Cs O Cu Cu O Cs Cs O Cu Cu O Cs Cs O Cu Cu O Cs Cs O Cu Cu O Cs Cs O Cu Cu O Cs Cs O Cu Cu O Cs Cs O Cu Cu O Cs Cs O Cu Cu O Cs Cs O Cu Cu O Cs Cs O Cu Cu O Cs Cs O Cu Cu O Cs Cs O Cu Cu O Cs Cs O Cu Cu O Cs Cs O Cu Cu O Cs Cs O Cu Cu O Cs Cs O Cu Cu O Cs", "substrate_atoms": 98, "positions_from_the_learned_potential_A": [[-4.33, -2.5, 7.21], [-8.66, 0.0, 8.96], [-6.5, -1.25, 11.07], [-4.33, -2.5, 12.7], [-8.67, -0.0, 14.35], [-6.5, -1.25, 16.44], [-4.33, -2.5, 18.19], [-4.33, -0.0, 21.31], [-6.5, -1.25, 23.05], [-4.33, -2.5, 25.15], [-6.5, -3.75, 26.79], [-6.49, -1.24, 28.48], [-4.33, -2.5, 30.51], [-6.48, -3.73, 32.29], [-6.5, 1.25, 7.21], [-10.83, 3.75, 8.96], [-8.66, 2.5, 11.07], [-6.5, 1.25, 12.7], [-10.83, 3.75, 14.35], [-8.67, 2.5, 16.44], [-6.5, 1.25, 18.19], [-6.5, 3.75, 21.31], [-8.67, 2.5, 23.05], [-6.5, 1.25, 25.15], [-8.67, -0.0, 26.79], [-8.67, 2.51, 28.46], [-6.52, 1.27, 30.52], [-8.67, 0.0, 32.33], [-2.16, 1.25, 7.21], [-6.49, 3.75, 8.96], [-4.33, 2.5, 11.07], [-2.17, 1.25, 12.7], [-6.5, 3.75, 14.35], [-4.33, 2.5, 16.44], [-2.17, 1.25, 18.19], [-2.17, 3.75, 21.31], [-4.33, 2.5, 23.05], [-2.17, 1.25, 25.15], [-4.33, -0.0, 26.79], [-4.34, 2.5, 28.47], [-2.16, 1.22, 30.52], [-4.34, 0.02, 32.28], [-4.33, 5.0, 7.21], [-6.49, -3.75, 8.96], [-6.5, 6.26, 11.07], [-4.33, 5.0, 12.7], [-6.5, -3.75, 14.35], [-6.5, 6.25, 16.44], [-4.33, 5.0, 18.19], [-4.33, 7.5, 21.31], [-6.5, 6.25, 23.05], [-4.33, 5.0, 25.15], [-6.5, 3.75, 26.79], [-6.5, 6.26, 28.48], [-4.31, 4.98, 30.52], [-6.52, 3.8, 32.27], [-8.66, 5.0, 7.21], [-2.16, 3.75, 8.96], [-8.66, -5.0, 11.07], [-8.67, 5.0, 12.7], [-2.17, 3.75, 14.35], [-8.67, -5.0, 16.44], [-8.67, 5.0, 18.19], [-6.5, -3.75, 21.31], [-8.67, -5.0, 23.05], [-8.67, 5.0, 25.15], [0.0, 0.0, 26.79], [-8.67, -4.99, 28.46], [-8.69, 5.02, 30.51], [-0.03, -0.02, 32.29], [-8.66, -2.5, 7.21], [-4.33, 7.51, 8.96], [-2.16, 6.26, 11.07], [-8.67, -2.5, 12.7], [-4.33, 7.5, 14.35], [-2.17, 6.25, 16.44], [-8.67, -2.5, 18.19], [-8.67, -0.0, 21.31], [-2.17, 6.25, 23.05], [-8.67, -2.5, 25.15], [-2.17, 3.75, 26.79], [-2.16, 6.25, 28.46], [-8.66, -2.5, 30.55], [-2.15, 3.71, 32.26], [-2.16, 8.76, 7.21], [-4.33, 0.0, 8.96], [-2.16, -1.25, 11.07], [-2.17, 8.76, 12.7], [-4.33, -0.0, 14.35], [-2.17, -1.25, 16.44], [-2.17, 8.76, 18.19], [-0.0, -0.0, 21.31], [-2.17, -1.25, 23.05], [-2.17, 8.76, 25.15], [-4.33, 7.5, 26.79], [-2.16, -1.26, 28.46], [-2.15, 8.73, 30.54], [-4.31, 7.48, 32.28], [-8.7, -3.58, 59.99], [-5.9, -4.44, 58.98], [-3.14, 2.89, 58.33], [-1.51, 1.01, 58.34], [-1.45, 2.7, 57.68], [-7.32, -5.64, 56.62], [-2.24, 1.98, 54.77], [-8.06, -6.32, 53.79], [-1.0, 4.74, 53.06], [-8.04, -4.65, 53.06], [-8.01, -2.97, 52.34], [-0.85, -0.01, 51.36], [-8.79, -3.7, 49.49], [-5.95, -4.5, 48.51], [-3.22, 2.81, 47.79], [-1.6, 0.93, 47.79], [-1.57, 2.6, 47.06], [-7.41, -5.69, 46.09], [-2.36, 1.88, 44.22], [-8.18, -6.42, 43.24], [-1.12, 4.63, 42.52], [-8.16, -4.75, 42.52], [-8.13, -3.08, 41.79], [-5.3, -3.87, 40.82], [-8.89, -3.6, 38.87], [-6.07, -4.44, 37.93], [-3.3, 2.9, 37.24], [-1.68, 1.02, 37.26], [-1.63, 2.7, 36.63], [-7.5, -5.67, 35.44], [-4.37, 0.17, 59.99], [-1.57, -0.69, 58.98], [-7.47, -0.87, 58.33], [-5.84, -2.74, 58.34], [-5.78, -1.05, 57.68], [-2.98, -1.89, 56.62], [-6.57, -1.77, 54.77], [-3.73, -2.57, 53.79], [-5.33, 0.98, 53.06], [-3.71, -0.9, 53.06], [-3.68, 0.78, 52.34], [-5.18, -3.76, 51.36], [-4.46, 0.06, 49.49], [-1.62, -0.74, 48.51], [-7.55, -0.94, 47.79], [-5.93, -2.82, 47.79], [-5.91, -1.15, 47.06], [-3.07, -1.94, 46.09], [-6.69, -1.87, 44.22], [-3.85, -2.67, 43.24], [-5.45, 0.88, 42.52], [-3.82, -1.0, 42.52], [-3.8, 0.68, 41.79], [-0.97, -0.11, 40.82], [-4.55, 0.17, 38.87], [-1.74, -0.67, 37.92], [-7.65, -0.87, 37.28], [-6.01, -2.75, 37.28], [-5.97, -1.07, 36.65], [-3.18, -1.88, 35.45], [-7.62, 3.92, 59.99], [-4.82, 3.07, 58.98], [-2.06, 10.39, 58.33], [-9.09, 1.01, 58.34], [-9.03, 2.7, 57.68], [-6.23, 1.86, 56.62], [-9.82, 1.98, 54.77], [-6.98, 1.18, 53.79], [-8.58, 4.74, 53.06], [-6.96, 2.86, 53.06], [-6.93, 4.53, 52.34], [-8.43, -0.01, 51.36], [-7.71, 3.81, 49.49], [-4.87, 3.01, 48.51], [-2.14, 10.31, 47.79], [-9.18, 0.93, 47.79], [-9.16, 2.6, 47.06], [-6.32, 1.81, 46.09], [-9.94, 1.88, 44.22], [-7.1, 1.08, 43.24], [-8.7, 4.63, 42.52], [-7.07, 2.75, 42.52], [-7.05, 4.43, 41.79], [-4.22, 3.64, 40.82], [-7.79, 3.91, 38.87], [-4.99, 3.07, 37.9], [-2.23, 10.4, 37.26], [-9.26, 1.02, 37.28], [-9.22, 2.7, 36.64], [-6.39, 1.74, 35.43], [-3.28, 7.67, 59.99], [-9.15, -0.69, 58.98], [-6.39, 6.64, 58.33], [-4.76, 4.76, 58.34], [-4.7, 6.46, 57.68], [-1.9, 5.61, 56.62], [-5.49, 5.74, 54.77], [-2.65, 4.94, 53.79], [-4.25, 8.49, 53.06], [-2.62, 6.61, 53.06], [-2.6, 8.28, 52.34], [-4.1, 3.74, 51.36], [-3.38, 7.56, 49.49], [-9.2, -0.74, 48.51], [-6.47, 6.56, 47.79], [-4.85, 4.68, 47.79], [-4.82, 6.36, 47.06], [-1.99, 5.57, 46.09], [-5.6, 5.63, 44.22], [-2.76, 4.83, 43.24], [-4.36, 8.39, 42.52], [-2.74, 6.51, 42.52], [-2.72, 8.18, 41.79], [-8.55, -0.11, 40.82], [-3.47, 7.67, 38.87], [-9.33, -0.67, 37.94], [-6.56, 6.64, 37.26], [-4.93, 4.76, 37.25], [-4.89, 6.45, 36.63], [-2.14, 5.74, 35.41]], "relaxed_positions_A": [[-4.33, -2.5, 7.21], [-8.66, 0.0, 8.96], [-6.5, -1.25, 11.07], [-4.33, -2.5, 12.7], [-8.67, 0.0, 14.35], [-6.5, -1.25, 16.44], [-4.33, -2.5, 18.19], [-4.33, 0.0, 21.31], [-6.5, -1.25, 23.05], [-4.33, -2.5, 25.15], [-6.5, -3.75, 26.79], [-6.49, -1.25, 28.47], [-4.33, -2.49, 30.5], [-6.47, -3.72, 32.27], [-6.5, 1.25, 7.21], [-10.83, 3.75, 8.96], [-8.66, 2.5, 11.07], [-6.5, 1.25, 12.7], [-10.83, 3.75, 14.35], [-8.67, 2.5, 16.44], [-6.5, 1.25, 18.19], [-6.5, 3.75, 21.31], [-8.67, 2.5, 23.05], [-6.5, 1.25, 25.15], [-8.67, 0.0, 26.79], [-8.66, 2.51, 28.46], [-6.53, 1.27, 30.51], [-8.66, 0.0, 32.3], [-2.16, 1.25, 7.21], [-6.49, 3.75, 8.96], [-4.33, 2.5, 11.07], [-2.17, 1.25, 12.7], [-6.5, 3.75, 14.35], [-4.33, 2.5, 16.44], [-2.17, 1.25, 18.19], [-2.17, 3.75, 21.31], [-4.33, 2.5, 23.05], [-2.17, 1.25, 25.15], [-4.33, 0.0, 26.79], [-4.34, 2.49, 28.46], [-2.17, 1.22, 30.5], [-4.33, 0.02, 32.25], [-4.33, 5.0, 7.21], [-6.49, -3.75, 8.96], [-6.5, 6.26, 11.07], [-4.33, 5.0, 12.7], [-6.5, -3.75, 14.35], [-6.5, 6.25, 16.44], [-4.33, 5.0, 18.19], [-4.33, 7.5, 21.31], [-6.5, 6.25, 23.05], [-4.33, 5.0, 25.15], [-6.5, 3.75, 26.79], [-6.5, 6.25, 28.47], [-4.32, 4.99, 30.49], [-6.5, 3.8, 32.24], [-8.66, 5.0, 7.21], [-2.16, 3.75, 8.96], [-8.66, -5.0, 11.07], [-8.67, 5.0, 12.7], [-2.17, 3.75, 14.35], [-8.67, -5.0, 16.44], [-8.67, 5.0, 18.19], [-6.5, -3.75, 21.31], [-8.67, -5.0, 23.05], [-8.67, 5.0, 25.15], [0.0, 0.0, 26.79], [-8.67, -4.99, 28.46], [-8.7, 5.03, 30.51], [-0.01, -0.03, 32.27], [-8.66, -2.5, 7.21], [-4.33, 7.51, 8.96], [-2.16, 6.26, 11.07], [-8.67, -2.5, 12.7], [-4.33, 7.5, 14.35], [-2.17, 6.25, 16.44], [-8.67, -2.5, 18.19], [-8.67, 0.0, 21.31], [-2.17, 6.25, 23.05], [-8.67, -2.5, 25.15], [-2.17, 3.75, 26.79], [-2.16, 6.25, 28.46], [-8.68, -2.49, 30.54], [-2.15, 3.69, 32.25], [-2.16, 8.76, 7.21], [-4.33, 0.0, 8.96], [-2.16, -1.25, 11.07], [-2.17, 8.76, 12.7], [-4.33, 0.0, 14.35], [-2.17, -1.25, 16.44], [-2.17, 8.76, 18.19], [0.0, 0.0, 21.31], [-2.17, -1.25, 23.05], [-2.17, 8.76, 25.15], [-4.33, 7.5, 26.79], [-2.16, -1.27, 28.46], [-2.17, 8.74, 30.53], [-4.31, 7.47, 32.25], [-8.68, -3.47, 59.95], [-5.89, -4.33, 58.94], [-3.12, 3.0, 58.29], [-1.49, 1.12, 58.3], [-1.43, 2.81, 57.64], [-7.3, -5.53, 56.58], [-2.22, 2.09, 54.73], [-8.04, -6.21, 53.75], [-0.98, 4.85, 53.02], [-8.02, -4.54, 53.02], [-8.0, -2.86, 52.3], [-0.83, 0.1, 51.32], [-8.78, -3.59, 49.46], [-5.94, -4.39, 48.48], [-3.2, 2.92, 47.75], [-1.58, 1.04, 47.75], [-1.56, 2.71, 47.03], [-7.39, -5.58, 46.05], [-2.34, 1.99, 44.18], [-8.16, -6.31, 43.2], [-1.1, 4.74, 42.48], [-8.14, -4.64, 42.48], [-8.11, -2.97, 41.75], [-5.28, -3.76, 40.78], [-8.91, -3.6, 38.9], [-6.07, -4.45, 37.9], [-3.3, 2.89, 37.23], [-1.69, 1.01, 37.24], [-1.62, 2.7, 36.62], [-7.49, -5.66, 35.5], [-4.35, 0.28, 59.95], [-1.55, -0.58, 58.94], [-7.45, -0.76, 58.29], [-5.82, -2.63, 58.3], [-5.76, -0.94, 57.64], [-2.97, -1.78, 56.58], [-6.55, -1.66, 54.73], [-3.71, -2.46, 53.75], [-5.31, 1.09, 53.02], [-3.69, -0.79, 53.02], [-3.66, 0.89, 52.3], [-5.16, -3.65, 51.32], [-4.44, 0.17, 49.46], [-1.6, -0.63, 48.48], [-7.54, -0.83, 47.75], [-5.91, -2.71, 47.75], [-5.89, -1.04, 47.03], [-3.06, -1.83, 46.05], [-6.67, -1.76, 44.18], [-3.83, -2.56, 43.2], [-5.43, 0.99, 42.48], [-3.81, -0.89, 42.48], [-3.78, 0.79, 41.75], [-0.95, -0.0, 40.78], [-4.56, 0.17, 38.9], [-1.75, -0.68, 37.89], [-7.65, -0.88, 37.27], [-6.02, -2.75, 37.26], [-5.97, -1.07, 36.64], [-3.18, -1.89, 35.49], [-7.6, 4.03, 59.95], [-4.8, 3.18, 58.94], [-2.04, 10.5, 58.29], [-9.07, 1.12, 58.3], [-9.01, 2.81, 57.64], [-6.21, 1.97, 56.58], [-9.8, 2.09, 54.73], [-6.96, 1.29, 53.75], [-8.56, 4.85, 53.02], [-6.94, 2.97, 53.02], [-6.91, 4.64, 52.3], [-8.41, 0.1, 51.32], [-7.69, 3.92, 49.46], [-4.85, 3.12, 48.48], [-2.12, 10.42, 47.75], [-9.16, 1.04, 47.75], [-9.14, 2.71, 47.03], [-6.3, 1.92, 46.05], [-9.92, 1.99, 44.18], [-7.08, 1.19, 43.2], [-8.68, 4.74, 42.48], [-7.06, 2.86, 42.48], [-7.03, 4.54, 41.75], [-4.2, 3.75, 40.78], [-7.8, 3.9, 38.89], [-4.99, 3.07, 37.87], [-2.23, 10.38, 37.25], [-9.27, 1.01, 37.26], [-9.21, 2.69, 36.63], [-6.38, 1.75, 35.48], [-3.26, 7.78, 59.95], [-9.13, -0.58, 58.94], [-6.37, 6.75, 58.29], [-4.74, 4.87, 58.3], [-4.68, 6.57, 57.64], [-1.88, 5.72, 56.58], [-5.47, 5.85, 54.73], [-2.63, 5.05, 53.75], [-4.23, 8.6, 53.02], [-2.6, 6.72, 53.02], [-2.58, 8.39, 52.3], [-4.08, 3.85, 51.32], [-3.36, 7.67, 49.46], [-9.19, -0.63, 48.48], [-6.45, 6.67, 47.75], [-4.83, 4.79, 47.75], [-4.8, 6.47, 47.03], [-1.97, 5.68, 46.05], [-5.59, 5.74, 44.18], [-2.75, 4.94, 43.2], [-4.35, 8.5, 42.48], [-2.72, 6.62, 42.48], [-2.7, 8.29, 41.75], [-8.53, -0.0, 40.78], [-3.49, 7.67, 38.91], [-9.33, -0.68, 37.91], [-6.56, 6.63, 37.25], [-4.94, 4.76, 37.23], [-4.88, 6.46, 36.62], [-2.12, 5.73, 35.47]], "largest_force_eV_per_A": 0.024}, "notes_on_the_results": {"warnings": ["Spin–orbit coupling may close or invert Bi₂GeTe₄'s gap, so its edges may be out by a few tenths of an eV.", "The slab of CsCuO carries a field. The values are less sure for that.", "The calculated cell of CsCuO differs in shape from its measured one by over 5%, so the fit and the strains may not be the real crystal's.", "The comparison with measurements had no search of the whole zone, and took every spin–orbit shift from r²SCAN, so it doesn't test how the edges of Bi₂GeTe₄ are found here."], "why_null": "Values of valence_offset_eV, conduction_offset_eV, interface_dipole_eV and alignment that aren't known to be sound are left out."}, "run_times": ["structure search with the learned potential PET-MAD and D3 (218 atoms): 335 s on 16 vCPUs (AMD EPYC).", "r²SCAN+rVV10 potentials and edges of a bulk crystal in our DFT code, 2 runs (6 to 7 atoms): 5 to 7 s each on 16 vCPUs (AMD EPYC).", "HSE06 band edges of a bulk crystal in our DFT code, 2 runs (6 to 7 atoms): 8 to 14 s each on 16 vCPUs (AMD EPYC).", "r²SCAN+rVV10 relaxation of a slab in our DFT code, 3 runs (98 to 218 atoms): 107 to 1,231 s each on 16 vCPUs (Intel Xeon).", "r²SCAN+rVV10 single point of a slab in our DFT code, 3 runs (98 to 218 atoms): 108 to 746 s each on 16 vCPUs (Intel Xeon).", "HSE06 band edges of Bi₂GeTe₄, at listed points and over the zone, in our DFT code (7 atoms): 21 s on 16 vCPUs (Intel Xeon).", "HSE06 band edges of Bi₂GeTe₄ over the zone, without and with spin–orbit coupling, each started from r²SCAN, in our DFT code (7 atoms): 93 s on 16 vCPUs (Intel Xeon).", "HSE06 band edges of CsCuO, at listed points and over the zone, in our DFT code (6 atoms): 13 s on 16 vCPUs (AMD EPYC)."]}